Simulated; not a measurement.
{"formula": "La3MgGa2", "space_group": "P-3m1", "property": "Bader charges", "method": {"name": "r²SCAN, with Bader's analysis of the density", "program": "our DFT code", "known_error": "In our tests on over 100 crystals, our DFT code's and VASP's mean charges of an element differed by 0.01 e in the median, and by about 0.3 e at most, in perchlorates, where our DFT code's match a calculation with all the electrons."}, "notes": ["Sites are numbered by element in the order of the structure's list, and are given only where an element's atoms differ by 0.05 e or more.", "A Bader charge is not an oxidation state: in a salt it's usually smaller, and in an alloy it also counts how the atoms share the space.", "Our own script averages the atoms' charges, and gives any maximum of the density on a bond between two like atoms of a non-metal or metalloid to those atoms.", "Electrons between the atoms, as in an electride, count as an atom's unless the density has a maximum there."], "values": {"mean_charges_e": {"La": 1.06, "Mg": 0.04, "Ga": -1.61}, "charges_of_unlike_sites_e": {"La1": 1.04, "La2": 1.14, "La3": 1.0, "Ga1": -1.42, "Ga2": -1.7, "Ga3": -1.65}, "mean_basin_volumes_Å3": {"La": 26.8, "Mg": 21.8, "Ga": 33.3}}, "structure": {"cell": {"a": 5.408, "c": 13.325}, "sites": [["La", "2c", 0, 0, 0.2362], ["La", "2d", "1/3", "2/3", 0.0676], ["La", "2d", "1/3", "2/3", 0.5796], ["Mg", "2d", "1/3", "2/3", 0.3247], ["Ga", "1a", 0, 0, 0], ["Ga", "1b", 0, 0, 0.5], ["Ga", "2d", "1/3", "2/3", 0.818]], "relaxed_in": "r²SCAN", "starting_structure": "a calculated one from the Alexandria database"}, "ground_state": {"method": "r²SCAN", "program": "our DFT code", "energy_above_hull_meV_per_atom": 61, "magnetic_order": "none"}, "run_times": {"this_property": ["Our DFT code, r²SCAN single point with Bader charges (12 atoms, 243 k-points): 44 s on 4 vCPUs (Intel Xeon)."]}}